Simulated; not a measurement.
{"formula": "Co(C4H6N8)(N3)2", "space_group": "P-1", "property": "orbital make-up of the electronic states", "method": {"name": "r²SCAN+rVV10, with Löwdin's projections of the states", "program": "our DFT code", "known_error": "In our tests on 61 crystals, our DFT code and VASP agreed within 0.05 eV on a centre and 1 point on a share nine times in ten, but another choice of orbitals often changes a share by 10 to 60% of itself, and typically moves a centre by 0.1 eV, or by 0.3 for an early metal's d and 0.7 for a metal's p."}, "notes": ["Our DFT code projects the states on free atoms' orbitals, made orthogonal by Löwdin's method, and our own script averages over energy, so counts and shares are approximate.", "A shell's centre is the mean energy of the middle 80% of its filled states, over all its element's atoms, and its marks are the means around their 10% and 90% points. Its count includes its share of the bonds, so a formally empty shell has one too.", "Energies are from the valence-band top, and states are counted down to −12 eV. A shell may have gaps between its marks, so its centre is a mean and needn't be a level. Weight in a distant band can pull a mark far out, and the centre too.", "The shares of the highest filled and the lowest empty state are means over any states that are degenerate with them. Those within 0.3 eV can differ, since a flatter band nearby can outweigh that state.", "The rest of the states lies in shells that aren't named, such as most elements' outer s, or in no orbital, as between the atoms. Most metals' empty p shells aren't projected on, so their neighbours' counts and shares take in part of that weight.", "The remaining notes are on the crystal's structure and ground state.", "r²SCAN makes azides too stable beside N₂. So an azide can seem stable though the real one would release energy by giving off N₂.", "Without a U, the gap in r²SCAN+rVV10 of a compound with moments on an open d shell can be several times too narrow.", "r²SCAN+rVV10 can choose the wrong magnetic order, or give one to a crystal that really has none."], "caution": "Some of these results are doubtful; see the notes after them.", "structure": {"cell": {"a": 5.238, "b": 5.933, "c": 8.521, "alpha": 70.73, "beta": 89.6, "gamma": 83.48}, "sites": [["Co", "1a", 0, 0, 0], ["C", "2i", 0.069, 0.3762, 0.5089], ["C", "2i", 0.0856, 0.2375, 0.2589], ["N", "2i", 0.0323, 0.7094, 0.6165], ["N", "2i", 0.0853, 0.8356, 0.8206], ["N", "2i", 0.2704, 0.2469, 0.8979], ["N", "2i", 0.2805, 0.7467, 0.6204], ["N", "2i", 0.292, 0.7667, 0.1642], ["N", "2i", 0.3096, 0.8221, 0.7439], ["N", "2i", 0.4892, 0.2354, 0.8692], ["H", "2i", 0.0376, 0.2512, 0.6314], ["H", "2i", 0.2742, 0.3823, 0.4891], ["H", "2i", 0.2866, 0.2457, 0.2315]], "relaxed_in": "r²SCAN+rVV10", "starting_structure": "a measured one from the Crystallography Open Database"}, "values": {"filled_shells": {"Co 3d": {"electrons_per_atom": 7.3, "centre_eV": -2.03, "lower_mark_eV": -5.4, "upper_mark_eV": -0.2}, "C 2p": {"electrons_per_atom": 2.5, "centre_eV": -6.94, "lower_mark_eV": -10.0, "upper_mark_eV": -3.6}, "N 2p": {"electrons_per_atom": 2.9, "centre_eV": -5.47, "lower_mark_eV": -8.9, "upper_mark_eV": -1.5}, "H 1s": {"electrons_per_atom": 0.6, "centre_eV": -7.43, "lower_mark_eV": -10.2, "upper_mark_eV": -4.6}}, "shares_within_0.3_eV_of_the_valence_band_top_percent": {"Co 3d": 70, "N 2p": 28, "C 2p": 1, "the rest": 2}, "shares_within_0.3_eV_of_the_conduction_band_bottom_percent": {"Co 3d": 83, "N 2p": 13, "C 2p": 1, "the rest": 2}, "shares_of_the_highest_filled_state_percent": {"Co 3d": 57, "N 2p": 40, "C 2p": 1, "the rest": 2}, "shares_of_the_lowest_empty_state_percent": {"Co 3d": 83, "N 2p": 14, "C 2p": 2, "the rest": 2}}, "ground_state": {"method": "r²SCAN+rVV10", "program": "our DFT code", "energy_above_hull_meV_per_atom": 369, "magnetic_order": "antiferromagnetic"}, "notes_on_the_results": {"notes": ["What a shell has below the lowest energy that is counted, as in the 2s bands of N, O and F, is left out, so its count can be short. That limit may run through a band here, so the marks and centres of C 2p and H 1s may depend on it.", "The remaining notes are on the crystal's structure and ground state.", "Its volume ends 6% smaller than in the measured structure from which it began. The calculation leaves out thermal and zero-point expansion."]}, "run_times": {"this_property": ["Our DFT code, r²SCAN+rVV10 single point with density of states (50 atoms, 36 k-points, 392-point k-mesh for the density of states, spin-polarised): 9.2 min on 16 vCPUs (AMD EPYC)."]}}